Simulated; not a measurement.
{"formula": "EuPdIn", "space_group": "Pnma", "property": "relaxed structure and formation energy", "method": {"name": "r²SCAN", "program": "dft", "known_error": "On alloys and other crystals with few anions or none in our tests, it missed measured formation enthalpies by 0.05 eV per atom and volumes by 1.5% on average. Its competing phases and elements may have used one too. Put on one zero, their energies agreed within 0.13 meV per atom in nine of ten, but about one magnetic run in fifty ended in another state."}, "notes": ["A learned potential took the relaxation's first steps, and DFT finished it. No distortion of lower symmetry was looked for, except any that an order of spins or orbitals brings, so the crystal may be unstable against one.", "The hull is built from a list of measured and predicted phases of these elements, in the same method. Most of those were relaxed by a learned potential and then loosely by DFT, which in a few left the potential's cell as it was.", "In our tests the cohesive energies of 22 transition metals missed by 0.4 eV per atom on average, and a compound carries its elements' errors in proportion.", "The states at the Fermi level are averaged over about 0.1 eV.", "r²SCAN puts Eu's filled 4f levels too high, which narrows the gap of a compound of divalent Eu or closes it, and its volume can be 5% too small.", "r²SCAN can choose the wrong magnetic order in a metal."], "structure": {"cell": {"a": 7.431, "b": 4.494, "c": 8.498}, "sites": [["Eu", "4c", 0.0364, 0.25, 0.1789], ["Pd", "4c", 0.2693, 0.25, 0.8763], ["In", "4c", 0.1443, 0.25, 0.5629]], "relaxed_in": "r²SCAN", "before_relaxation": {"source": "a calculated one from the Materials Project", "space_group": "Pnma", "cell": {"a": 7.443, "b": 4.516, "c": 8.502}, "sites": [["Eu", "4c", 0.0353, 0.25, 0.179], ["Pd", "4c", 0.2695, 0.25, 0.8757], ["In", "4c", 0.1437, 0.25, 0.5628]]}}, "values": {"formation_energy_eV_per_atom": -0.781, "energy_above_hull_meV_per_atom": 0, "cohesive_energy_eV_per_atom": 3.67, "band_gap_eV": 0.0, "states_at_fermi_level_per_eV_per_atom": 0.8, "unenhanced_sommerfeld_coefficient_mJ_per_K2_per_mol_of_atoms": 1.9, "density_g_per_cm3": 8.73, "volume_Å3_per_atom": 23.65, "magnetic_order": "antiferromagnetic", "kind_of_order_is_decided_in_this_method": true, "net_moment_μB_per_formula_unit": 0.0, "dimensions_of_bonding": 3, "is_polar": false, "nearest_neighbours_Å": {"Pd–In": 2.82, "Eu–Pd": 3.1}, "neighbours": {"Eu": "5 Pd (1 at 3.10, 2 at 3.15 and 2 at 3.23 Å), 6 In at 3.36 to 3.56 Å and 4 Eu (2 at 3.82 and 2 at 3.91 Å)", "Pd": "4 In (3 at 2.82 and 1 at 2.83 Å) and 5 Eu (1 at 3.10, 2 at 3.15 and 2 at 3.23 Å)", "In": "4 Pd (3 at 2.82 and 1 at 2.83 Å), 2 In at 3.28 Å and 6 Eu at 3.36 to 3.56 Å [distorted cuboctahedron]"}, "lowest_mixture_of_other_formulas": [{"formula": "Eu2Pd2In", "space_group": "C2/c", "share_of_atoms": 0.556, "formation_energy_eV_per_atom": -0.768, "structure_is_from": "the Materials Project"}, {"formula": "EuPdIn2", "space_group": "Cmcm", "share_of_atoms": 0.444, "formation_energy_eV_per_atom": -0.724, "structure_is_from": "the Materials Project"}], "energy_above_that_mixture_meV_per_atom": -33}, "measured": ["The measured magnetic order is antiferromagnetic, at 5 K, by magnetisation measurements (Pöttgen, Journal of Materials Chemistry, 1996).", "The measured Néel temperature is 13 K, by magnetic susceptibility (Pöttgen, Journal of Materials Chemistry, 1996).", "A real order can be non-collinear, or repeat over a longer distance than any of the few arrangements that are calculated.", "Measured: band gap 0 eV (metallic, no gap).", "Measured: volume 23.71 Å³/atom (diffraction)."], "notes_on_the_results": {"notes": ["The formation energy is relative to distorted bcc Eu (antiferromagnetic in r²SCAN), fcc Pd (ferromagnetic in r²SCAN, unlike the real metal; the moments lower it by about 10 meV per atom) and tetragonal In.", "Another structure of this formula, one from the Materials Project in space group P-62m, lies 11 meV per atom above the crystal.", "The relaxed crystal is itself among the listed phases, one from the Materials Project, and the Materials Project or the COD lists a sample in its space group."]}, "run_times": {"relaxation_and_ground_state": ["r²SCAN single point (12 atoms, 45 k-points, spin-polarised): 21 s on 4 vCPUs (AMD EPYC).", "r²SCAN single point, 14 runs (spin-polarised): from 14 s (12 atoms, 168 k-points, light settings) to 84 s (24 atoms, 160 k-points) on 16 vCPUs, summing to 8.2 min.", "r²SCAN relaxation (12 atoms, 144 k-points, spin-polarised, 6 steps): 30 s on 16 vCPUs (AMD EPYC).", "r²SCAN single point with band energies (24 atoms, 160 k-points, bands at 162 k-points, spin-polarised): 2.6 min on 16 vCPUs (AMD EPYC).", "Together these used 3.0 vCPU-hours."]}}